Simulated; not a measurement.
{"property": "migration barrier of a dopant or an impurity", "host": "TiN", "host_structure": "rock-salt", "guest": "P", "defect": "P on a site of N, paired with a vacancy of N", "definition": "The highest point of the lowest path that was found on which the guest can travel without end in at least one direction, counted from the defect's lowest form (a form is a relaxed local minimum). As for diffusion in equilibrium, the path needn't pass through that form, though a guest that starts there has to get out of it first. Only paths on which the vacancy stays within 4.3 Å of the guest's site count, so the path has any way that the vacancy needs round the guest as well as their exchange. At most one host atom may be on a site of another element, and it has to stay near the guest. It leaves out the energy to form the vacancy.", "method": "Plane-wave PAW DFT in our DFT code, on the host's r²SCAN lattice, with the supercell fixed and all atoms free. Forms were relaxed from many starts and joined by climbing-image elastic bands, in r²SCAN at 420 eV, in 128 sites with 2×2×2 k-points. In all it took 9 relaxations and 11 bands in r²SCAN. r²SCAN's barrier is from single points on the deciding structures, at 520 eV with 4×4×4 k-points. It has no spin polarisation. There is no zero-point, thermal, spin–orbit or added dispersion term.", "known_errors": "r²SCAN missed 10 measured activation energies of solutes in Cu and Al by 0.23 eV on average (at worst 0.56 too low). No other host was checked. The search can miss a lower form or path. A second one, with other random starts and twice the effort, moved 3 of 97 barriers by over 0.1 eV. VASP, on the same structures, came within 0.02 eV of 18 r²SCAN barriers of closed-shell defects in hosts with a gap, on average, and 0.11 at worst.", "migration_barrier_eV": {"r2SCAN": 3.61}, "r2SCAN_barrier_is_for_travel": "in all three dimensions", "highest_hop_in_which_the_guest_moves": {"top_over_the_lowest_form_eV": {"r2SCAN": 3.47}, "top_over_its_own_lower_end_in_r2SCAN_as_relaxed_eV": 3.5}, "directions": {"about": "These are r²SCAN's as relaxed, and those by extent count from form A. Directions and planes are in the conventional cell, and stand for their equivalents, which together may span more dimensions than one path does. All but the lowest had a lighter search, and so are upper bounds.", "r2SCAN_barriers_by_extent_of_travel_eV": {"in all three dimensions": 3.66}}, "path": {"about": "Structures and energies here are r²SCAN's as relaxed, before the final single points, and energies count from form A. A letter stands for all of a form's copies by symmetry, and a hop may be taken either way. Up to five of the lowest forms are listed, with those on the path. Other atoms than those named may lie well off their sites.", "forms": {"A": {"r2SCAN_energy_eV": 0.0, "is": "P on a site of N, with a site of N empty 3.0 Å from its own. Nearest to the guest are 6 Ti at 2.25 to 2.29 Å."}, "B": {"r2SCAN_energy_eV": 0.11, "is": "P on a site of N, with a site of N empty 4.2 Å from its own. Nearest to the guest are 6 Ti at 2.24 to 2.29 Å."}}, "hops": [{"hop": 1, "between": ["A", "A"], "largest_moves": "N by 3.0 Å", "r2SCAN_energies_along_it_eV": [0.0, 1.05, 3.08, 3.66, 3.66, 3.35, 1.88, 0.7, 0.0], "is_the_highest": true}, {"hop": 2, "between": ["A", "A"], "largest_moves": "P by 2.8 Å", "r2SCAN_energies_along_it_eV": [0.0, 0.57, 2.66, 3.5, 2.95, 1.64, 0.56, 0.01]}], "a_sequence_of_hops_that_repeats": [1, 2], "at_the_highest_saddle": "Nearest to the guest are 6 Ti at 2.25 to 2.31 Å."}, "r2SCAN_as_relaxed_by_sites_in_the_supercell_eV": {"128": 3.66}, "structures": {"about": "The cells are the host's r²SCAN ones. The atoms are those within 4.5 Å of the guest, in Å from it, as r²SCAN relaxed them. The saddle needn't lie beside the lowest form.", "space_group": "Fm-3m (225)", "conventional_cell_ang": [[4.233, 0.0, 0.0], [0.0, 4.233, 0.0], [0.0, 0.0, 4.233]], "supercell_ang": [[0.0, 8.465, 8.465], [8.465, 0.0, 8.465], [8.465, 8.465, 0.0]], "lowest_form": ["P 0.00 0.00 0.00", "Ti -0.18 2.25 0.00", "Ti 2.25 -0.18 0.00", "Ti -0.06 -0.06 -2.28", "Ti -0.06 -0.06 2.28", "Ti -0.05 -2.29 0.01", "Ti -2.29 -0.05 0.01", "N -0.05 2.09 -2.13", "N 2.09 -0.05 -2.13", "N -0.06 2.09 2.13", "N 2.09 -0.06 2.13", "N -2.21 2.09 0.00", "N 2.09 -2.21 0.00", "N -2.19 -0.05 -2.14", "N -0.05 -2.19 -2.14", "N -0.05 -2.19 2.14", "N -2.19 -0.05 2.14", "N -2.19 -2.19 0.00", "Ti 2.06 2.06 2.19", "Ti 2.06 2.06 -2.19", "Ti 2.07 -2.17 2.13", "Ti -2.17 2.07 2.13", "Ti 2.07 -2.17 -2.13", "Ti -2.17 2.07 -2.13", "Ti -2.17 -2.17 -2.12", "Ti -2.17 -2.17 2.12", "N -0.05 4.25 0.00", "N 4.25 -0.05 0.00", "N -0.05 -0.05 4.29", "N -0.05 -0.05 -4.29", "N -4.33 -0.06 0.00", "N -0.06 -4.33 0.00"], "highest_saddle": ["P 0.00 0.00 0.00", "Ti -0.27 2.22 -0.28", "Ti -0.05 -0.24 2.25", "Ti 2.26 -0.24 -0.05", "Ti -2.29 -0.12 -0.06", "Ti -0.04 -0.12 -2.30", "Ti -0.05 -2.31 -0.05", "N 1.16 2.55 0.87", "N 2.10 -0.11 2.10", "N -2.17 -0.10 2.09", "N 2.10 -0.10 -2.17", "N -2.26 2.04 -0.07", "N -0.05 2.04 -2.26", "N -0.03 -2.26 2.09", "N 2.10 -2.25 -0.04", "N -2.18 -0.11 -2.19", "N -2.18 -2.24 -0.05", "N -0.04 -2.24 -2.19", "Ti -2.25 2.01 2.08", "Ti 2.09 2.00 -2.28", "Ti 2.10 -2.21 2.09", "Ti 2.23 1.95 2.22", "Ti -2.16 -2.21 2.07", "Ti -2.21 2.02 -2.22", "Ti 2.08 -2.21 -2.17", "Ti -2.16 -2.24 -2.18", "N -0.03 -0.10 4.25", "N 4.26 -0.10 -0.05", "N -0.14 4.28 -0.15", "N -4.32 -0.12 -0.05", "N -0.04 -0.12 -4.33", "N -0.04 -4.37 -0.05", "Ti 0.05 4.02 1.99"]}, "warnings_in_any_run_including_those_set_aside": {"cutoff_below_recommended": "The cutoff of 420 eV is below the recommended 500 eV.", "neb_end_point": "The last end point has a residual force of 0.0905 eV/Å, so the barrier from this end point is underestimated."}, "run_times": ["a stretch of the search, which is many r²SCAN relaxations and elastic bands, in our DFT code, 3 runs (127 atoms): 1,187 to 6,033 s each on 16 vCPUs (AMD EPYC).", "r²SCAN single point, at the higher cutoff and on the finer mesh, in our DFT code, 4 runs (127 atoms): 365 to 441 s each on 16 vCPUs (AMD EPYC)."]}